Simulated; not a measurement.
{"formula": "Cr2RhIr", "space_group": "Cmmm", "property": "magnetocrystalline anisotropy and orbital moments", "method": {"name": "r²SCAN with spin–orbit coupling, in the projected form, by second variation, summed by tetrahedra, without the spins' canting", "program": "dft", "known_error": "On 20 ferromagnetic metals in our tests, given their measured structures and orders, it had the measured easy direction for 16 and the anisotropy constant within a factor of two for 10, but another order can reverse its sign. r²SCAN has no unique form for spins that can tilt. On 60 random magnets with small cells, in the DFT code but with smearing, older PAW data and coarser k-meshes, the spin–orbit part in its multicollinear form, which we trust less, differed from the projected form's by a median of 21%, and had the other sign for 6."}, "notes": ["In the calculated order, spins are opposed in all of the Cr–Cr pairs at 2.72 Å and in none at 3.68 Å. The real crystal's pattern can be another.", "With so heavy an element, second variation can be a third off a self-consistent result.", "The anisotropy is for 0 K, and includes the dipolar energy. We haven't tested the orbital moments against measurements.", "The remaining notes are on the crystal's structure and ground state.", "r²SCAN can give a metal moments that are too large, or that the real one lacks, and can choose the wrong order.", "r²SCAN's large moments on Cr made several metals' volumes over 5% too large in our tests."], "values": {"anisotropy_constant_MJ_per_m3": 3.14, "anisotropy_energy_meV_per_magnetic_atom": 0.53, "easy_axis": "c", "hard_axis": "b", "direction_is_clear_of_the_k_point_error": true, "orbital_moments_μB": {"spins along c": {"Cr": 0.024}, "spins along a": {"Cr": 0.023}}}, "structure": {"cell": {"a": 5.439, "b": 7.368, "c": 2.718}, "sites": [["Cr", "4e", 0.25, 0.25, 0], ["Rh", "2c", 0.5, 0, 0.5], ["Ir", "2d", 0, 0, 0.5]], "relaxed_in": "r²SCAN", "starting_structure": "a calculated one from the Alexandria database"}, "ground_state": {"method": "r²SCAN", "program": "dft", "energy_above_hull_meV_per_atom": null, "magnetic_order": "antiferromagnetic"}, "notes_on_the_results": {"notes": ["Spin–orbit coupling is added to the collinear state by second variation. In r²SCAN the spin moments within atomic spheres are Cr ±2.79 μB.", "The easiest direction is c. Spins along a cost 0.53 meV per magnetic atom more, and along b, the hardest, 1.24. The barrier between the first two is K = 3.14 MJ/m³, to within about 0.22 from the k-points and how they are summed.", "In meV per magnetic atom, the energy along a less that along c is made of +0.46 from spin–orbit coupling in second variation with smearing, +0.07 from removing the smearing and +0.00 from the dipolar fields between the atoms (without a sample's shape). Half the change in each element's spin–orbit energy is Cr +0.01, Rh −0.08, Ir +0.49. That splits what two elements cause together equally between them, and would add up to the first part if second order were exact.", "Orbital moments are means over a site's atoms, projected on orthogonalised (Löwdin) atomic orbitals, in second variation, and positive where parallel to the atom's spin.", "The dipolar part is summed over the spin density of the run without spin–orbit coupling. It leaves out each atom's field on itself, taking an atom to be all the points that lie nearest to it.", "In its projected form, r²SCAN sees the spin density only along the direction that is being tested, so a tilt of the spins away from that direction has no exchange field. Symmetry lets the spins cant when they lie along some of these directions. The projected form leaves out the energy of that canting, which can exceed the whole anisotropy, and reverse its sign.", "The finest k-mesh has 9,261 points. The directions' energies are summed on it by tetrahedra, which have no smearing but converge more slowly with the k-mesh. The density, the spin and orbital moments and the elements' shares have a Gaussian smearing of 0.1 eV. The PAW data and the cutoff, of 627 eV, are the defaults of the DFT code.", "The remaining notes are on the crystal's structure and ground state.", "The energy above the hull isn't given."]}, "run_times": {"this_property": ["r²SCAN single point (8 atoms, 7×7×7 k-mesh, spin-polarised): 28 s on 4 vCPUs (Intel Xeon).", "NumPy and SciPy, dipolar sum over the spin density: 4 s on 4 vCPUs (Intel Xeon).", "r²SCAN single point with force-theorem magnetic anisotropy, continued from the converged state, 2 runs (8 atoms, 7×7×7 k-mesh, spin-polarised): 7.4 min (14×14×14 k-mesh for the non-self-consistent bands) and 11 min (21×21×21 k-mesh for the non-self-consistent bands) on 4 vCPUs (Intel Xeon).", "Together these used 76 vCPU-minutes."]}}